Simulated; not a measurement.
{"formula": "Sr2RhO4", "space_group": "I4_1/acd", "property": "surface energy and work function", "of": {"face": "(1 0 3)", "termination": "SrO (out of Sr2RhO2), with O at 0.14 Å, SrRhO (out of Sr2RhO2) at 1.12 Å, O at 1.29 Å, O at 1.99 Å, Sr2RhO2 at 2.21 Å, O at 2.44 Å, O at 3.14 Å, Sr2RhO2 at 3.36 Å and O at 3.59 Å beneath it as cut"}, "method": {"name": "r²SCAN on a slab", "program": "dft", "known_error": "In our r²SCAN tests on four faces of Fe and Ni, work functions were 0.25 to 1.0 eV too low, and Fe's mean surface energy matched measurement; other magnets' are untested."}, "notes": ["The slab was started in the crystal's magnetic order, and no other was tried at the face.", "The surface stress is rough: in our test on one face of a metal, it went from 0.8 to 1.9 N/m with the mesh and the thickness.", "The moments are sizes, for each element's outermost atoms, however deep those lie. Each is within a sphere whose radius is about 0.4 of its atom's shortest bond, so a change in that bond at the face changes the value by that alone.", "The cut isn't flat, but goes round some atoms.", "The cut breaks 16.8 Sr–O (2.48 to 2.73 Å) and 4.8 Rh–O (1.96 Å) bonds per nm², for the two new faces together.", "The slab is bare and stoichiometric. A learned potential (PET-OMat) chose its cut and starting positions, from which r²SCAN relaxed it. A reconstruction may have been missed, and no other thickness was tried.", "The remaining notes are on the crystal's structure and ground state.", "Without a U, r²SCAN can turn an insulating oxide or halide with moments into a metal.", "r²SCAN can give a metal moments that are too large, or that the real one lacks, and can choose the wrong order."], "caution": "The crystal's structure or ground state is in some doubt; see the notes after the results.", "values": {"surface_energy_J_per_m2": 1.26, "work_function_eV": 3.72, "tensile_surface_stress_averaged_over_directions_N_per_m": 0.4, "outer_atoms_move_out_from_slab_middle_A": {"Sr": -0.11, "O": -0.17}, "moment_within_spheres_of_topmost_atoms_μB": {"Rh": 0.59}, "their_moment_within_spheres_in_the_crystal_μB": {"Rh": 0.52}}, "structure": {"origin_choice": 2, "cell": {"a": 5.448, "c": 25.834}, "sites": [["Sr", "16d", 0, 0.25, 0.0508], ["Rh", "8a", 0, 0.25, 0.375], ["O", "16d", 0, 0.25, 0.2953], ["O", "16f", 0.2004, 0.4504, 0.125]], "relaxed_in": "r²SCAN", "starting_structure": "a calculated one from the Materials Project", "slab": {"atoms": 84, "thickness_A": 13.8, "surface_cell": {"a": 5.45, "b": 15.53, "gamma": 100.1}}}, "ground_state": {"method": "r²SCAN", "program": "dft", "energy_above_hull_meV_per_atom": 0, "magnetic_order": "ferromagnetic", "kind_of_order_is_decided_in_this_method": false}, "notes_on_the_results": {"notes": ["The remaining notes are on the crystal's structure and ground state.", "The magnetic order is undecided, since the lowest states are too close to rank with confidence.", "The Rh ions lie on a symmetry axis and, by a rough count from the net moment, may have their d level partly filled. Uniform strains that split it led to no clearly lower state, but no run started from a Jahn–Teller distortion that alternates from ion to ion. So r²SCAN could have missed a gap that needs such a distortion, or an order of the orbitals or charges.", "The ground state leaves out spin–orbit coupling, which is strong on Rh, and can change or remove the moments, and with them the order and any gap."]}, "run_times": {"this_property": ["The learned potential PET-OMat, first guess at the structure, which DFT may not use (28 atoms): 14 s on 4 vCPUs (AMD EPYC).", "The learned potential PET-OMat, screening and relaxations of candidate slabs, 4 runs: from 2.0 min (at most 96 atoms, 1 face) to 5.8 min (at most 160 atoms, 7 faces) on 16 vCPUs (AMD EPYC), summing to 13 min.", "r²SCAN relaxation in a fixed cell (28 atoms, 49 k-points, spin-polarised, cell with vacuum, 5 steps): 88 s on 4 vCPUs (Intel Xeon 6975P-C).", "r²SCAN relaxation in a fixed cell, 2 runs (21 k-points, spin-polarised, cell with vacuum, 6 steps): 1.9 min (56 atoms) and 8.1 min (84 atoms) on 16 vCPUs (AMD EPYC).", "r²SCAN single point, 2 runs (28 atoms, spin-polarised): 4.1 min (600 k-points) and 5.0 min (100 k-points, cell with vacuum) on 4 vCPUs.", "r²SCAN single point (56 atoms, 50 k-points, spin-polarised, cell with vacuum): 10 s on one H100 GPU.", "r²SCAN single point, 3 runs (spin-polarised): from 2.5 min (28 atoms, 600 k-points) to 11 min (84 atoms, 40 k-points, cell with vacuum) on 16 vCPUs (AMD EPYC), summing to 17 min.", "r²SCAN single point with band energies (56 atoms, 50 k-points, bands at 22 k-points, spin-polarised, cell with vacuum): 5.1 min on 16 vCPUs (AMD EPYC).", "Together these used 13 vCPU-hours and 10 s of an H100.", "These runs were for 3 cuts of its faces together."]}}